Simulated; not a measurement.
{"material": "amorphous Nb₆₀Ti₁₉Hf₁₃Zr₈ oxide", "family": "optical oxide films and glasses", "design": {"base": "Nb", "second": "Hf", "second_percent": 13, "third": "Ti", "third_percent": 19, "fourth": "Zr", "fourth_percent": 8}, "nominal_atomic_percent": {"Hf": 3.94, "Nb": 18.18, "O": 69.7, "Ti": 5.76, "Zr": 2.42}, "method": "One cell of this glass, which learned potentials quenched from the melt and DFT then relaxed. One cell's values scatter about the glass's. Springs kept the hot anions from pairing. So fast a quench leaves more disorder than a real glass has, and the composition may really crystallise or unmix. VASP then calculated the cells in r²SCAN+rVV10 at one k-point, without spin. A learned potential proposes how the ions follow a strain or a field, and directions in which it slides are pinned. That can leave one cell's modulus a fifth too high. The moduli are Voigt's averages, an upper bound. Neighbours are counted within 1.32 times the cation's usual distance to its three nearest anions, and their means are over the cations. The mean bond length averages each kind of bond's median. The formation energy is from the elements' crystals and molecules, with no correction. The electrons' responses are plain r²SCAN's. The spectrum is of independent electrons on a finer mesh, with the empty bands raised by HSE06's shift. Tauc's line is fitted where α is 30,000 to 200,000 per cm, and no gap is given where it ends well below the cells' lowest transitions. The index is at 633 nm, from ε∞ in a finite field, with that spectrum's dispersion.", "check_against_measurements": {"summary": "Against measurements on dense films and bulk glasses of oxides and oxynitrides, this method's mean error, and its root-mean-square error in a change, were: density 1% low and 5% (45 cases); Young's modulus 18% low and 21% (29 cases); index 1% high and 3% (34 cases); dielectric constant κ 3% low and 37% (76 cases); Tauc gap 13% low and 23% (31 cases, and 1 with no value). Over amorphous materials of all sorts, they were 1% high and 2% for 50 bond lengths, and 1% high and 13% for 53 coordination numbers. No formation energy or thermal conductivity was compared.", "properties": {"density": {"bar": "met", "least_change_taken_as_resolved": "12%"}, "Young's modulus": {"bar": "missed, with an error in a change of 21% (23% among films), against a bar of 11% and 64% for predicting no change", "least_change_taken_as_resolved": "26%"}, "refractive index": {"bar": "missed, with an error in a change of 4.1% among films, against a bar of 3.5% and 19% for predicting no change", "least_change_taken_as_resolved": "7%"}, "dielectric constant κ": {"bar": "missed, with an error in a change of 37% (45% among films), against a bar of 15% and 90% for predicting no change", "least_change_taken_as_resolved": "57%"}, "Tauc gap": {"bar": "missed, with an error in a change of 23%, against a bar of 9% and 39% for predicting no change", "least_change_taken_as_resolved": "26%"}, "mean bond length": {"bar": "missed, with an error in a change of 2.7% among films, against a bar of 2% and 22% for predicting no change", "least_change_taken_as_resolved": "4%"}, "mean coordination number": {"bar": "missed, with an error in a change of 13% (15% among films), against a bar of 10% and 69% for predicting no change", "least_change_taken_as_resolved": "17%"}}}, "atoms_in_the_cell": {"Hf": 4, "Nb": 18, "O": 69, "Ti": 6, "Zr": 2}, "density_g_per_cm3": 5.161, "youngs_modulus_gpa": 95.977, "mean_coordination": 5.8, "mean_bond_length_angstrom": 2.0, "formation_energy_ev_per_atom": -3.095, "static_dielectric_constant": 23.393, "refractive_index": 2.249, "tauc_gap_ev": 4.185, "bulk_modulus_gpa": 74.784, "shear_modulus_gpa": 37.313, "electronic_dielectric_constant": 4.801, "hse06_gap_between_levels_at_gamma_ev": 4.287, "failures": [], "structure_from_the_learned_potential": {"cubic_cell_side_angstrom": 10.797, "positions_angstrom": {"Hf": [[5.674, 2.452, 7.699], [2.893, 6.852, 1.196], [8.702, 3.38, 0.386], [0.401, 4.515, 5.901]], "Nb": [[0.394, 7.941, 6.455], [9.583, 9.466, 3.701], [9.899, 6.616, 1.394], [2.733, 1.121, 7.886], [3.603, 5.009, 6.589], [2.272, 3.927, 3.213], [0.645, 5.28, 9.155], [6.886, 0.082, 10.215], [8.957, 10.01, 7.691], [0.618, 1.042, 5.016], [10.122, 0.438, 0.299], [6.309, 7.782, 0.304], [6.843, 7.595, 7.822], [4.055, 8.868, 8.929], [7.003, 4.639, 5.393], [4.468, 1.563, 1.691], [7.681, 1.244, 3.594], [6.477, 5.454, 2.343]], "O": [[8.181, 1.206, 0.372], [7.667, 6.68, 1.183], [3.553, 2.844, 7.803], [3.51, 2.46, 0.205], [1.327, 0.884, 1.084], [8.816, 10.238, 9.558], [10.77, 9.438, 7.792], [5.559, 3.377, 9.411], [8.584, 7.954, 8.089], [9.92, 7.788, 10.765], [9.397, 4.746, 1.833], [2.41, 8.346, 8.402], [0.43, 10.366, 9.994], [6.207, 1.391, 2.474], [1.848, 0.417, 6.389], [2.036, 8.415, 5.729], [2.386, 4.063, 5.212], [7.227, 9.491, 6.802], [1.934, 4.008, 9.687], [5.219, 3.936, 6.194], [6.681, 0.778, 5.18], [6.212, 9.12, 9.399], [4.129, 5.442, 8.315], [6.918, 6.242, 6.465], [0.03, 6.485, 5.449], [1.689, 6.541, 10.195], [10.014, 5.05, 10.353], [9.573, 0.731, 4.392], [3.924, 6.487, 5.515], [2.906, 8.242, 2.942], [0.233, 4.146, 3.844], [4.985, 8.44, 7.331], [7.366, 3.274, 6.894], [2.937, 5.568, 2.871], [5.356, 0.718, 0.145], [7.876, 10.057, 3.339], [1.885, 8.731, 0.636], [6.982, 9.362, 0.888], [4.734, 9.366, 4.803], [3.879, 2.94, 2.851], [10.331, 4.281, 7.806], [3.946, 5.268, 0.338], [0.065, 2.475, 6.106], [7.942, 5.512, 3.69], [3.585, 0.117, 2.315], [10.234, 10.141, 1.835], [5.281, 6.909, 1.823], [0.767, 9.989, 3.969], [5.647, 4.958, 3.953], [9.569, 7.771, 2.936], [0.849, 6.514, 1.758], [1.785, 5.233, 7.283], [9.083, 4.377, 5.536], [6.552, 6.688, 9.441], [0.18, 6.97, 8.152], [6.721, 0.889, 8.554], [1.598, 1.82, 3.777], [10.433, 2.324, 0.021], [1.452, 3.622, 1.543], [9.705, 8.975, 5.603], [1.495, 1.643, 9.051], [4.283, 7.991, 10.633], [3.577, 10.657, 9.105], [7.515, 3.037, 4.277], [8.507, 3.069, 9.182], [9.17, 0.992, 7.289], [6.827, 4.017, 1.243], [8.969, 2.396, 2.449], [4.67, 0.718, 6.908]], "Ti": [[9.08, 2.911, 7.522], [3.481, 8.077, 4.659], [3.956, 4.178, 9.776], [9.21, 3.958, 3.533], [1.612, 2.488, 0.141], [5.707, 10.313, 6.019]], "Zr": [[1.774, 9.995, 2.16], [0.724, 8.397, 9.678]]}}, "structure_relaxed_by_dft": {"cubic_cell_side_angstrom": 10.841, "positions_angstrom": {"Hf": [[5.714, 2.479, 7.698], [2.874, 6.876, 1.202], [8.748, 3.372, 0.436], [0.372, 4.559, 5.928]], "Nb": [[0.501, 8.019, 6.499], [9.621, 9.51, 3.725], [9.904, 6.645, 1.418], [2.772, 1.112, 7.91], [3.591, 4.982, 6.614], [2.262, 3.952, 3.222], [0.635, 5.297, 9.191], [6.908, 0.078, 10.228], [9.003, 10.025, 7.72], [0.616, 1.062, 5.021], [10.141, 0.417, 0.319], [6.311, 7.818, 0.309], [6.874, 7.619, 7.846], [4.056, 8.862, 8.954], [7.055, 4.682, 5.397], [4.514, 1.592, 1.701], [7.742, 1.256, 3.615], [6.448, 5.455, 2.329]], "O": [[8.213, 1.178, 0.403], [7.661, 6.683, 1.186], [3.574, 2.849, 7.804], [3.515, 2.46, 0.213], [1.32, 0.868, 1.09], [8.835, 10.282, 9.59], [10.817, 9.451, 7.859], [5.557, 3.402, 9.409], [8.62, 7.989, 8.121], [9.952, 7.788, 10.803], [9.446, 4.765, 1.832], [2.39, 8.376, 8.406], [0.41, 10.386, 10.056], [6.243, 1.456, 2.525], [1.828, 0.459, 6.427], [2.121, 8.544, 5.725], [2.38, 4.076, 5.242], [7.252, 9.524, 6.833], [1.919, 4.001, 9.731], [5.262, 3.975, 6.231], [6.726, 0.796, 5.216], [6.212, 9.173, 9.44], [4.095, 5.456, 8.354], [6.944, 6.279, 6.472], [0.19, 6.561, 5.481], [1.687, 6.554, 10.236], [10.054, 5.033, 10.389], [9.61, 0.723, 4.398], [3.888, 6.483, 5.554], [2.925, 8.279, 2.946], [0.235, 4.215, 3.853], [5.006, 8.449, 7.373], [7.445, 3.339, 6.946], [2.921, 5.608, 2.88], [5.421, 0.767, 0.163], [7.893, 10.095, 3.414], [1.884, 8.76, 0.645], [7.004, 9.387, 0.891], [4.799, 9.357, 4.83], [3.873, 2.977, 2.837], [10.343, 4.268, 7.831], [3.945, 5.284, 0.339], [10.837, 2.51, 6.043], [7.933, 5.537, 3.652], [3.628, 0.133, 2.305], [10.222, 10.177, 1.855], [5.281, 6.94, 1.835], [0.772, 10.056, 3.952], [5.668, 4.948, 3.967], [9.606, 7.809, 2.957], [0.822, 6.54, 1.751], [1.771, 5.193, 7.336], [9.124, 4.569, 5.492], [6.559, 6.737, 9.471], [0.192, 6.982, 8.179], [6.764, 0.926, 8.584], [1.592, 1.86, 3.786], [10.475, 2.307, 0.048], [1.471, 3.627, 1.544], [9.824, 9.024, 5.639], [1.548, 1.605, 9.109], [4.284, 8.015, 10.683], [3.633, 10.669, 9.106], [7.622, 3.039, 4.359], [8.539, 3.014, 9.276], [9.241, 0.965, 7.321], [6.859, 4.018, 1.234], [9.006, 2.425, 2.47], [4.702, 0.728, 6.923]], "Ti": [[9.108, 2.883, 7.634], [3.525, 8.082, 4.661], [3.95, 4.197, 9.808], [9.256, 4.017, 3.555], [1.615, 2.475, 0.142], [5.746, 10.365, 6.026]], "Zr": [[1.819, 10.039, 2.172], [0.716, 8.421, 9.732]]}}, "run_times": ["melt and quench on the learned potential PET-MAD-S 1.6, 6 runs (99 atoms): 8,394 to 10,618 s each on 4 vCPUs (AMD EPYC).", "r²SCAN+rVV10 relaxation in VASP, 6 runs (99 atoms): 456 to 1,196 s each on 16 vCPUs (AMD EPYC, Intel Xeon).", "r²SCAN response to a field in VASP, 4 runs (99 atoms): 1,679 to 3,039 s each on 16 vCPUs (AMD EPYC, Intel Xeon).", "r²SCAN+rVV10 force constants in VASP, 4 runs (99 atoms): 664 to 1,427 s each on 16 vCPUs (AMD EPYC, Intel Xeon).", "r²SCAN+rVV10 elastic constants in VASP, 5 runs (99 atoms): 1,043 to 1,799 s each on 16 vCPUs (AMD EPYC, Intel Xeon).", "HSE06 levels in VASP, 4 runs (99 atoms): 218 to 399 s each on 16 vCPUs (AMD EPYC, Intel Xeon).", "r²SCAN optical spectrum in VASP, 4 runs (99 atoms): 637 to 781 s each on 16 vCPUs (AMD EPYC, Intel Xeon).", "r²SCAN+rVV10 elastic constants in VASP, with no result: 981 s on 16 vCPUs (Intel Xeon)."]}